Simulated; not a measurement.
{"formula": "Zn5TeSe4", "space_group": "R3m", "property": "phonon spectrum", "method": {"name": "harmonic phonons by finite displacements in r²SCAN", "program": "The DFT code for the forces and phonopy 4.13 for the dynamical matrices, with our own scripts for the force constants, their interpolation and the sums", "known_error": "In our tests of r²SCAN on insulators without moments, the highest optical frequency at Γ, without any longitudinal shift, was typically 1.3% from the measured one (91 crystals) and the entropy at 298 K 1.2% (62), with nine in ten within about 6 and 4%, but one soft polar mode was 30% too low. Those tests had phonopy's usual interpolation, and not this one, which hasn't been tested against measurement. It's least sure for the softest sound waves, which it can make too stiff or too soft, and so for the displacements, above all in layers, chains or molecules."}, "notes": ["The force constants are from frozen waves at 4 distinct wavevectors, on a superlattice that is at least 8 Å across.", "The LO–TO splitting is from Born charges and ε∞ found by perturbation theory with r²SCAN.", "The optical frequencies at Γ are without the shift of the longitudinal modes.", "On a superlattice under 10 Å across the displacements may be off by 5% or more, since it has few of the long waves on which they rest.", "The sums over the modes are given whether or not the crystal survives to each temperature, and leave out anharmonicity and thermal expansion.", "An instability between the calculated wavevectors could be missed, as could a weak one to a uniform strain.", "The Debye temperature is that of a Debye spectrum with the same mean frequency, and can lie far from the usual one, which rests on the sound waves.", "Wavevectors q are in the reciprocal axes of the conventional cell.", "The values leave out spin–orbit coupling.", "The remaining notes are on the crystal's structure and ground state.", "With spin–orbit coupling a gap in r²SCAN is usually too narrow, so it needn't be nearer the real one than the gap without."], "caution": "The crystal's structure or ground state is in some doubt; see the notes after the results.", "values": {"has_imaginary_modes": false, "highest_frequency_cm-1": 244, "optical_frequencies_at_gamma_cm-1": [35, 35, 38, 38, 50, 50, 54, 54, 86, 91, 150, 156, 191, 194, 194, 194, 194, 195, 195, 196, 196, 199, 199, 208, 220, 232, 239], "highest_longitudinal_frequency_at_gamma_cm-1": 244, "frequencies_at_zone_boundary_cm-1": {"q = (0, 0, 3/2)": [20, 20, 21, 21, 44, 44, 44, 47, 49, 49, 54, 54, 122, 129, 167, 194, 194, 194, 194, 195, 195, 195, 196, 196, 199, 199, 221, 230, 240, 243], "q = (1/2, 0, 1/2)": [46, 52, 60, 66, 69, 70, 72, 78, 82, 84, 145, 150, 167, 168, 176, 191, 193, 194, 194, 196, 196, 197, 198, 201, 204, 204, 205, 210, 212, 222], "q = (0, 1/2, 1)": [47, 59, 60, 65, 66, 69, 71, 72, 84, 87, 149, 152, 161, 163, 182, 190, 193, 194, 194, 195, 196, 198, 198, 201, 203, 204, 206, 210, 212, 222]}, "dispersion_cm-1": {"(ζ, 0, 0)": {"ζ = 0": [0, 0, 0, 35, 35, 38, 38, 50, 50, 54, 54, 86, 91, 150, 156, 191, 194, 194, 194, 195, 195, 196, 196, 198, 199, 208, 220, 232, 236, 239], "ζ = 3/4*": [38, 46, 47, 53, 57, 63, 64, 68, 86, 94, 96, 115, 130, 137, 160, 181, 194, 194, 195, 196, 198, 200, 201, 201, 203, 209, 215, 221, 225, 230], "ζ = 3/2": [47, 59, 60, 65, 66, 69, 71, 72, 84, 87, 149, 152, 161, 163, 182, 190, 193, 194, 194, 195, 196, 198, 198, 201, 203, 204, 206, 210, 212, 222]}, "(ζ, ζ, 0)": {"ζ = 0": [0, 0, 0, 35, 35, 38, 38, 50, 50, 54, 54, 86, 91, 150, 156, 191, 194, 194, 194, 195, 195, 196, 196, 198, 199, 208, 220, 232, 236, 239], "ζ = 1/3*": [58, 59, 67, 70, 71, 88, 107, 108, 110, 111, 145, 151, 158, 158, 159, 179, 183, 184, 184, 189, 190, 202, 203, 205, 206, 207, 210, 210, 214, 220], "ζ = 1/2": [47, 59, 60, 65, 66, 69, 71, 72, 84, 87, 149, 152, 161, 163, 182, 190, 193, 194, 194, 195, 196, 198, 198, 201, 203, 204, 206, 210, 212, 222]}, "(0, 0, ζ)": {"ζ = 0": [0, 0, 0, 35, 35, 38, 38, 50, 50, 54, 54, 86, 91, 151, 157, 194, 194, 194, 194, 195, 195, 196, 196, 197, 199, 199, 219, 232, 239, 244], "ζ = 3/4*": [11, 11, 23, 29, 29, 42, 42, 49, 49, 54, 54, 68, 108, 141, 163, 194, 194, 194, 194, 195, 195, 196, 196, 196, 199, 199, 220, 231, 239, 243], "ζ = 3/2": [20, 20, 21, 21, 44, 44, 44, 47, 49, 49, 54, 54, 122, 129, 167, 194, 194, 194, 194, 195, 195, 195, 196, 196, 199, 199, 221, 230, 240, 243]}}, "density_of_states": {"bin_width_cm-1": 20, "percent_of_modes": [0, 2, 10, 14, 8, 3, 3, 7, 5, 21, 22, 5, 0]}, "mean_frequency_cm-1": 147, "mean_frequency_by_element_cm-1": {"Zn": 145, "Te": 124, "Se": 156}, "debye_temperature_of_the_mean_frequency_K": 283, "widest_gap_cm-1": 0, "zero_point_energy_meV_per_atom": 27.4, "vibrational_free_energy_meV_per_atom": {"50 K": 27, "100 K": 22, "200 K": -1, "298 K": -34, "600 K": -180, "1000 K": -433}, "vibrational_entropy_J_per_K_mol_atoms": {"50 K": 5.1, "100 K": 14.0, "200 K": 27.9, "298 K": 37.2, "600 K": 54.2, "1000 K": 66.8}, "isochoric_heat_capacity_J_per_K_mol_atoms": {"50 K": 8.6, "100 K": 17.1, "200 K": 22.4, "298 K": 23.8, "600 K": 24.6, "1000 K": 24.8}, "isochoric_specific_heat_at_298_K_J_per_g_K": 0.308, "mean_on_site_force_constant_N_per_m": {"Zn": 96, "Te": 148, "Se": 130}, "rms_displacement_along_one_axis_at_298_K_Å": {"Zn": 0.116, "Te": 0.106, "Se": 0.099}, "rms_displacement_along_one_axis_at_0_K_Å": {"Zn": 0.049, "Te": 0.039, "Se": 0.042}, "rms_displacement_by_axis_at_298_K_Å": {"Zn": {"c": 0.116, "perpendicular to c": 0.116}, "Te": {"c": 0.103, "perpendicular to c": 0.108}, "Se": {"c": 0.099, "perpendicular to c": 0.099}}}, "structure": {"cell": {"a": 4.072, "c": 49.845}, "sites": [["Zn", "3a", 0, 0, 0], ["Zn", "3a", 0, 0, 0.1946], ["Zn", "3a", 0, 0, 0.398], ["Zn", "3a", 0, 0, 0.593], ["Zn", "3a", 0, 0, 0.7963], ["Te", "3a", 0, 0, 0.6459], ["Se", "3a", 0, 0, 0.049], ["Se", "3a", 0, 0, 0.2439], ["Se", "3a", 0, 0, 0.4473], ["Se", "3a", 0, 0, 0.8456]], "relaxed_in": "r²SCAN", "starting_structure": "a calculated one from the Alexandria database"}, "ground_state": {"method": "r²SCAN", "program": "dft", "energy_above_hull_meV_per_atom": 20, "magnetic_order": "none"}, "notes_on_the_results": {"notes": ["For the interpolation, each force constant, apart from the dipoles' part, which is summed by Ewald's method, is shared among its pair's periodic images, with weights that fall as the seventh power of their distance, and the shares are then adjusted to meet Born and Huang's conditions of rotational invariance and zero stress. That leaves the modes at the superlattice's own wavevectors as they were calculated.", "The zone's boundary is listed only where a wave doubles the cell. The softest mode there has 41% of its kinetic energy on Zn, 30% on Se and 29% on Te, and moves the atoms mostly perpendicular to c.", "The spectrum has no gap wider than 6 cm⁻¹.", "The dispersion's lines are in the reciprocal axes of the conventional cell, and run from Γ up to the wave that doubles the primitive cell. A point with * is interpolated, which is least sure for the lowest branches, and can make a real mode imaginary, or an imaginary one real. At ζ = 0 the longitudinal modes have their shift for that direction. On a superlattice under 10 Å across, a low mode with * can be off by half or more, as one was in our test of HfVGe.", "The remaining notes are on the crystal's structure and ground state.", "Without spin–orbit coupling, a narrow gap in r²SCAN of a compound of Sb, Te, Hg or Tl can be too wide as well as too narrow."]}, "run_times": {"this_property": ["r²SCAN single point (10 atoms, 200 k-points): 23 s on 4 vCPUs (AMD EPYC).", "r²SCAN single point, 70 runs: from 14 s (10 atoms, 200 k-points) to 61 s (20 atoms, 100 k-points) on 16 vCPUs (AMD EPYC), summing to 42 min.", "r²SCAN DFPT permittivity and Born charges with their ground state (10 atoms, 121 k-points, 289-point k-mesh for the density and further k-points of its own for the field's response): 61 s on 16 vCPUs (AMD EPYC).", "phonopy, phonon spectrum and thermal properties from given force constants (10 atoms): 3 s on 4 vCPUs (AMD EPYC).", "phonopy, phonon spectrum and thermal properties from given force constants (10 atoms): 15 s on 1 vCPU (Intel Xeon).", "phonopy, phonon density of states from given force constants (10 atoms): 5 s on 1 vCPU (Intel Xeon).", "phonopy, phonon dispersion from given force constants (10 atoms): 1 s on 1 vCPU (Intel Xeon).", "Together these used 12 vCPU-hours."]}}